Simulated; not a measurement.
{"formula": "MnCO3", "space_group": "Pnma", "property": "effective masses", "method": {"name": "r²SCAN+U without spin–orbit coupling or phonons, as the bare bands' conductivity masses, averaged over each edge's carriers at 300 K", "program": "The DFT code and BoltzTraP2 26.3.1", "known_error": "We have no test on magnets, whose masses depend strongly on the functional and the U."}, "notes": ["A carrier's mass is the harmonic mean over directions.", "The distance to the next band is the least at one k-point, among the states within 0.1 eV of the edge.", "The moments are held in their order, which a real crystal may have lost at 300 K. Another order, even of nearly the same energy, can halve or double a heavy mass.", "These masses can depend strongly on the U, and with the same U two codes differed by a quarter in one of our tests. Real carriers in such a crystal may hop as small polarons, which are left out.", "Coordinates of k are in the reciprocal axes of the conventional cell.", "The remaining notes are on the crystal's structure and ground state.", "In our tests on oxides of divalent Mn or Ni, the gap in r²SCAN with a U was mostly too narrow, by up to 1.8 eV.", "r²SCAN+U can choose the wrong magnetic order, or give one to a crystal that really has none."], "values": {"electron_mass_mₑ": 1.8, "electron_masses_by_direction_mₑ": {"along c": 1.4, "along a": 1.4, "along b": 4.4}, "electron_density_of_states_mass_mₑ": 2.0, "effective_density_of_conduction_states_at_300_K_per_cm3": 7.3e+19, "conduction_bottom_at": "zone-boundary point k = (0, 0.5, 0.5)", "distance_to_the_next_conduction_band_of_its_spin_eV": 0.09, "hole_mass_mₑ": 2.4, "hole_masses_by_direction_mₑ": {"along b": 1.7, "along c": 2.0, "along a": 5.7}, "hole_density_of_states_mass_mₑ": 2.4, "effective_density_of_valence_states_at_300_K_per_cm3": 9.3e+19, "valence_top_at": "zone-boundary point k = (0, 0.5, 0.5)", "distance_to_the_next_valence_band_of_its_spin_eV": 0.08}, "structure": {"cell": {"a": 6.133, "b": 7.865, "c": 4.414}, "sites": [["Mn", "4a", 0, 0, 0], ["C", "4c", 0.134, 0.25, 0.4915], ["O", "4c", 0.0456, 0.25, 0.2288], ["O", "8d", 0.1815, 0.1081, 0.6216]], "relaxed_in": "r²SCAN+U (U = 1.7 eV on Mn)", "starting_structure": "a calculated one from the Open Quantum Materials Database"}, "ground_state": {"method": "r²SCAN+U", "program": "dft", "energy_above_hull_meV_per_atom": 32, "magnetic_order": "antiferromagnetic"}, "notes_on_the_results": {"notes": ["The remaining notes are on the crystal's structure and ground state.", "The crystal lies 32 meV per atom above another structure of this formula, a measured one (COD 2101387) in space group R-3c."]}, "run_times": {"this_property": ["r²SCAN+U single point with band energies, 5 runs (20 atoms, 200 k-points, spin-polarised): from 22 s (bands at 78 k-points) to 35 s (bands at 320 k-points) on 16 vCPUs (AMD EPYC), summing to 2.5 min.", "BoltzTraP2, band interpolation and Boltzmann transport (20 atoms, 14 bands, 598 irreducible k-points): 10 s on 4 vCPUs (AMD EPYC).", "Together these used 41 vCPU-minutes."]}}